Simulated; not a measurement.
{"step": "SiF3* → SiF2* + F*", "face": "W(110)", "about": "Part of a network of reactions for the thermal atomic layer deposition of W on itself. The slab was cut from the crystal at rev-vdW-DF2's lattice (a = 3.172 Å), and is 6.7 Å thick, with its lowest 50% of atoms held. In rev-vdW-DF2's tests of this slab with Cl, CO and an adatom, a finer k-mesh than the energies' moved an energy of adsorption by up to 0.04 eV (2.1%), a wider cell (where the site was the same) by 0.010 eV (0.5%), and more held layers by 0.02 eV (0.8%), where the percentages are of those energies' mean size.", "method": "Plane-wave PAW DFT in our DFT code. rev-vdW-DF2 made the structures and vibrations, from starts that learned potentials proposed, and r²SCAN+rVV10, optB88-vdW and RPBE are single points on those structures. optB88-vdW is close kin to rev-vdW-DF2, so their agreement shows little, and RPBE has no dispersion, so it binds large fragments too weakly. A star marks what is adsorbed. Each fragment is alone in its cell on a clean face, where a film that grows is crowded and rough. Energies are electronic, with no zero-point energy unless they say so. The slab is W64, with its lowest 32 atoms held, in a cell of 1.14 nm² by 22.5 Å, with a dipole correction. Its k-mesh is 3×3 for structures and 3×3 for energies, which are extrapolated from a Gaussian smearing of 0.2 eV. Each energy had a search for lower electronic states. rev-vdW-DF2's also tested for a magnet, and the other methods have spin only where it found one. Wavenumbers are with the slab held still, so by the reduced mass the stretch of a bond to one of its atoms is too low, by up to about half where that atom is much the lighter. Reactants and products are each at their lowest found, and apart, from runs that aren't among those timed here. Atoms count as bonded within 1.22 times the sum of their covalent radii plus 0.1 Å, and hollows of different stacking aren't told apart.", "search": "The learned potential PET-MAD began 18 scans and 40 guesses with the bonds half made, and refined the lowest, which it also tried at 24 other places. Another learned potential climbed from 32 copies of the lowest tops. DFT tried 4 of the lowest paths, and a lower one may exist. Moves between sites and conformers are taken to be faster than the step. One calculator jumped between all these structures, which is the likely cause of any warning on its trajectory's energy.", "known_errors": ["Against 15 barriers of small molecules on Ru, Rh, Ir and NiAl, derived from measurements (three are those of functionals that match molecular beams, one of them RPBE), the mean absolute error was 0.41 eV (46% of the mean size) in rev-vdW-DF2, 0.50 (55%) in r²SCAN+rVV10, 0.35 (39%) in optB88-vdW and 0.16 (18%) in RPBE. On average rev-vdW-DF2 put the 7 from the gas 0.56 eV (77%) too low, the 5 splittings on the surface 0.29 eV (31%) too low and the 3 recombinations 0.28 eV (22%) too high. In rev-vdW-DF2, 29 differences between them of over 0.2 eV (0.87 on average) were 58% off, and 86% had the right sign. So rev-vdW-DF2 missed our pass mark (0.2 eV and 25%, with differences under 50% off and 85% right in sign). RPBE met it. Trends between faces are barely tested. No measured case had a halogen, a precursor or a large ligand, or was on Mo or a silicide.", "A random 162 steps were searched again on PET-MAD alone, about three times as hard and from another seed. In rev-vdW-DF2 its top was over 0.1 eV lower (about 14% of a typical barrier) in 24, and that much higher in 11. Only 10 of the lower ones were converged saddles that lead to the products, and those were at most 0.5 eV lower.", "As a test of the program alone, VASP made r²SCAN+rVV10 single points on the same structures for 1099 steps of smaller fragments without spin. Its barriers differed from our DFT code's by a mean 0.004 eV (0.6% of their mean size), and by at most 0.03."], "outcome": "The top is a saddle that was converged on DFT's forces, with a negative curvature along its mode. DFT relaxations from its two sides gave the structures before and after it. Those could stop at 0.05 eV/Å, so either may be a shelf and no true minimum.", "top_above_the_reactants_eV": {"rev-vdW-DF2": 0.6, "r²SCAN+rVV10": 0.66, "optB88-vdW": 0.62, "RPBE": 0.6, "range": "0.06 eV, 10% of their mean size (0.06 eV without RPBE)"}, "reaction_energy_eV": {"rev-vdW-DF2": 0.26, "r²SCAN+rVV10": 0.28, "optB88-vdW": 0.31, "RPBE": 0.3, "range": "0.05 eV, 17% of their mean size (0.05 eV without RPBE)", "signs": "agree"}, "rates": {"about": "By transition-state theory, at kT/h over the highest in free energy of the top and the two sides, with no tunnelling, diffusion or count of equivalent paths. Where two fragments meet, a constant is per site, and is to be multiplied by both coverages. The adsorbate's atoms vibrate harmonically on a rigid slab, with imaginary modes and those under 50 cm⁻¹ raised to that, which understates the entropy of what is loosely bound.", "°C": [200, 300, 400], "forward": {"rev-vdW-DF2_zero_point_change_to_the_top_eV": -0.03, "rev-vdW-DF2_prefactor_over_the_top_at_300_°C_per_s": "5.6e+12", "log10_rate_constant_per_s": {"rev-vdW-DF2": [6.7, 7.8, 8.5], "r²SCAN+rVV10": [6.0, 7.2, 8.0], "optB88-vdW": [6.4, 7.5, 8.3], "RPBE": [6.6, 7.7, 8.5], "range": [0.7, 0.6, 0.5], "range_without_RPBE": [0.7, 0.6, 0.5]}}, "backward": {"rev-vdW-DF2_zero_point_change_to_the_top_eV": 0.01, "rev-vdW-DF2_prefactor_over_the_top_at_300_°C_per_s": "2.7e+12", "log10_rate_constant_per_s": {"rev-vdW-DF2": [8.8, 9.4, 9.9], "r²SCAN+rVV10": [8.3, 9.0, 9.5], "optB88-vdW": [9.1, 9.7, 10.1], "RPBE": [9.2, 9.8, 10.1], "range": [0.9, 0.8, 0.6], "range_without_RPBE": [0.8, 0.7, 0.6]}}}, "in_rev-vdW-DF2": {"apart": {"SiF3*": "F to 1 W (×2); Si to 3 W", "F*": "F to 2 W", "SiF2*": "Si to 4 W; F to 1 W"}, "along_the_path": {"before": {"eV_against_the_top_on_the_structures_mesh": -0.55, "parting_F1–Si2_Å": 1.69, "bonded": "F to 1 W (×2); Si to 3 W"}, "top": {"eV_against_the_top_on_the_structures_mesh": 0.0, "parting_F1–Si2_Å": 2.5, "bonded": "F to 1 W (×2); Si to 4 W"}, "after": {"eV_against_the_top_on_the_structures_mesh": -0.17, "parting_F1–Si2_Å": 3.29, "bonded": "F to 1 W (×2); Si to 3 W"}}, "at_the_top": {"bonds_to_the_slab_Å": {"F1–W(s)": [1.97], "Si2–W(s)": [2.4, 2.92, 3.04, 3.06], "F4–W(s)": [2.36]}, "own_bonds_Å": {"Si2–F3": 1.6, "Si2–F4": 1.69}, "bader_charge_e": -0.9, "bader_charges_e": {"F1": -0.68, "Si2": 1.48, "F3": -0.84, "F4": -0.85}, "work_function_eV": {"clean": 5.02, "with_it": 5.37}, "d_band_centre_of_the_bonded_atoms_when_clean_eV": 0.0, "largest_move_of_a_slab_atom_Å": 0.21, "wavenumbers_cm-1": "127i 68 88 122 157 161 212 233 374 489 657 868", "structure_Å": "F1 0.00 0.00 2.16; Si2 2.29 -0.99 2.11; F3 2.61 -0.67 3.65; F4 1.30 -2.33 2.35; W(s) 0.16 0.04 0.20; W(s) 1.07 -2.61 0.02; W(s) 3.86 -2.57 0.02; W(s) 2.91 0.01 0.03"}}, "run_times": ["a search for a fragment's poses with the learned potential PET-MAD (68 atoms): 253 s on 16 vCPUs (AMD EPYC).", "a search for a step's saddles with the learned potential PET-MAD (68 atoms): 342 s on 16 vCPUs (AMD EPYC).", "rev-vdW-DF2 search for a saddle and its ends in our DFT code, with the learned potential PET-MAD choosing the steps, 2 runs (68 atoms): 1,700 to 2,025 s each on 16 vCPUs (Intel Xeon).", "rev-vdW-DF2 relaxation of a slab in our DFT code (64 atoms): 78 s on 16 vCPUs (Intel Xeon).", "rev-vdW-DF2 single point on a slab in our DFT code, with a search for lower electronic states, 3 runs (64 to 68 atoms): 35 to 337 s each on 16 vCPUs (AMD EPYC, Intel Xeon).", "r²SCAN+rVV10 single point on a slab in our DFT code, with a search for lower electronic states, 2 runs (64 to 68 atoms): 196 to 421 s each on 16 vCPUs (Intel Xeon).", "optB88-vdW single point on a slab in our DFT code, with a search for lower electronic states, 2 runs (64 to 68 atoms): 49 to 75 s each on 16 vCPUs (AMD EPYC).", "RPBE single point on a slab in our DFT code, with a search for lower electronic states, 2 runs (64 to 68 atoms): 36 to 53 s each on 16 vCPUs (AMD EPYC).", "searches for saddles and their ends with a learned potential, and not DFT (68 atoms): 11 s on one shared H100.", "rev-vdW-DF2 force constants of an adsorbate by finite differences in our DFT code (68 atoms): 777 s on 16 vCPUs (Intel Xeon)."]}